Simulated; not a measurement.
{"formula": "Na2PbVCl6", "space_group": "R3", "property": "relaxed structure and formation energy", "method": {"name": "r²SCAN+U+rVV10 (U = 1 eV on V)", "program": "dft", "known_error": "On oxides and halides with a U in our tests, it missed measured formation enthalpies by 0.03 eV per atom and volumes by 2% on average. Its competing phases and elements may have used any of our builds. Put on one zero, their energies agreed within 0.13 meV per atom in nine of ten, but about one magnetic run in fifty ended in another state."}, "notes": ["A learned potential took the relaxation's first steps, and DFT finished it. No distortion of lower symmetry was looked for, except any that an order of spins or orbitals brings, so the crystal may be unstable against one.", "The values with spin–orbit coupling rest on a further run, with no atom moved and the spins started along c. All the others leave it out. In our tests on four compounds of Pb, formation energies lay 0.12 eV per atom below measured enthalpies on average without the coupling, and 0.03 below with it.", "The hull is built from a list of measured and predicted phases of these elements, in the same method. Most of those were relaxed by a learned potential and then loosely by DFT, which in a few left the potential's cell as it was.", "The energies of the metals with a U, and of O₂, F₂ and Cl₂, each have a shift that is fitted to measured formation enthalpies.", "A label such as Na1 counts that element's sites, in the structure's order.", "The formation energy is relative to bcc Na, fcc Pb, V's fitted energy and Cl₂'s fitted energy.", "Our list of phases has no other structure of this formula, so none was compared.", "In our tests on five chlorides and bromides, the gap in r²SCAN with a U was up to 1.5 eV too narrow.", "With spin–orbit coupling a gap in r²SCAN+U+rVV10 is usually too narrow, so it needn't be nearer the real one than the gap without.", "r²SCAN+U+rVV10 can choose the wrong magnetic order, or give one to a crystal that really has none."], "caution": "Some of these results are doubtful; see the notes after them.", "values": {"formation_energy_eV_per_atom": -1.689, "energy_above_hull_meV_per_atom": 51, "band_gap_eV": 2.69, "gap_is_direct": false, "least_direct_gap_eV": 2.79, "density_g_per_cm3": 3.45, "volume_Å3_per_atom": 24.89, "magnetic_order": "ferromagnetic", "kind_of_order_is_decided_in_this_method": false, "net_moment_μB_per_formula_unit": 3.0, "formation_energy_with_spin_orbit_eV_per_atom": -1.658, "band_gap_with_spin_orbit_eV": 2.12, "dimensions_of_bonding": 3, "is_polar": true, "nearest_neighbours_Å": {"V–Cl": 2.52, "Na–Cl": 2.69, "Pb–Cl": 2.83}, "neighbours": {"Na1": "6 Cl (3 at 2.69 and 3 at 2.83 Å) [NaCl₆ octahedron, angles 78 to 102°]", "Na2": "6 Cl (3 at 2.73 and 3 at 2.86 Å) [NaCl₆ octahedron, angles 73 to 103°]", "Pb": "6 Cl (3 at 2.83 and 3 at 2.95 Å) [PbCl₆ octahedron, angles 83 to 99°]", "V": "6 Cl at 2.52 Å [VCl₆ octahedron, angles 86 to 94°]", "Cl1": "1 V at 2.52 Å, 2 Na at 2.73 and 2.83 Å and 1 Pb at 2.95 Å", "Cl2": "1 V at 2.52 Å, 2 Na at 2.69 and 2.86 Å and 1 Pb at 2.83 Å"}, "shortest_distances_of_other_pairs_Å": {"Na–Pb": 3.6, "Na–V": 3.63}, "lowest_mixture_of_other_formulas": [{"formula": "NaCl", "space_group": "Fm-3m", "share_of_atoms": 0.4, "formation_energy_eV_per_atom": -2.091, "structure_is_from": "the Materials Project"}, {"formula": "PbCl2", "space_group": "Pnma", "share_of_atoms": 0.3, "formation_energy_eV_per_atom": -1.389, "structure_is_from": "the Materials Project"}, {"formula": "VCl2", "space_group": "P-3m1", "share_of_atoms": 0.3, "formation_energy_eV_per_atom": -1.623, "structure_is_from": "the Materials Project"}], "energy_above_that_mixture_meV_per_atom": 51}, "structure": {"cell": {"a": 6.842, "c": 18.42}, "sites": [["Na", "3a", 0, 0, 0], ["Na", "3a", 0, 0, 0.489], ["Pb", "3a", 0, 0, 0.1953], ["V", "3a", 0, 0, 0.6862], ["Cl", "9b", 0.0125, 0.3668, 0.4257], ["Cl", "9b", 0.0408, 0.6583, 0.268]], "relaxed_in": "r²SCAN+U+rVV10 (U = 1 eV on V)", "before_relaxation": {"source": "a calculated one from the Alexandria database", "space_group": "R3", "cell": {"a": 6.953, "c": 18.6}, "sites": [["Na", "3a", 0, 0, 0], ["Na", "3a", 0, 0, 0.4893], ["Pb", "3a", 0, 0, 0.1978], ["V", "3a", 0, 0, 0.6894], ["Cl", "9b", 0.0169, 0.3765, 0.4287], ["Cl", "9b", 0.0507, 0.6687, 0.2729]]}}, "notes_on_the_results": {"notes": ["Another state ties with parallel spins, which are shown by convention.", "The lowest orders that were compared lie within 1 meV per magnetic atom of each other, so in this method the crystal would order only below about 10 K, if at all, unless other pairs of spins couple more strongly.", "Through its 6 Cl, Na1 shares a face with 1 Pb, edges with 3 V, and corners with 6 Na (Na–Cl–Na 123 to 135°) and 3 Pb. Through its 6 Cl, Na2 shares a face with 1 V, edges with 3 Pb, and corners with 6 Na (Na–Cl–Na 123 to 135°) and 3 V. Through its 6 Cl, Pb shares a face with 1 Na, edges with 3 Na, and corners with 3 Na and 6 V. Through its 6 Cl, V shares a face with 1 Na, edges with 3 Na, and corners with 3 Na and 6 Pb.", "The magnetic order is undecided, since the lowest states are too close to rank with confidence.", "The gap depends on the order: in r²SCAN+U+rVV10 and on the same k-points, another state, with opposed spins and no net moment, has a gap that is 0.20 eV wider.", "Occupations of the d shells' natural orbitals, out of 1 for each spin, with U = 1 eV on V: V, majority 0.99 × 3, 0.15 × 2 and minority 0.12 × 2, 0.03 × 3.", "The band gap is indirect, from the zone-boundary point k = (0, 0.5, 1) to the zone-boundary point k = (0.5, 0, 0.5). Both edges of the gap belong to the majority spin. The least direct gap within one spin lies at the zone-boundary point k = (0.5, 0, 0.5). Here k is in the reciprocal axes of the conventional cell."]}, "run_times": {"relaxation_and_ground_state": ["The learned potential PET-OMat, first guess at the structure, which DFT may not use (10 atoms): 11 s on 4 vCPUs (Intel Xeon).", "r²SCAN+U+rVV10 single point, 3 runs (10 atoms, spin-polarised): from 23 s (50 k-points, light settings) to 28 s (4×4×4 k-mesh, light settings) on 4 vCPUs (Intel Xeon), summing to 79 s.", "r²SCAN+U+rVV10 single point, 5 runs (spin-polarised): from 7 s (20 atoms, 25 k-points, light settings) to 21 s (20 atoms, 98 k-points) on 16 vCPUs, summing to 75 s.", "r²SCAN+U+rVV10 relaxation (10 atoms, 50 k-points, spin-polarised, 6 steps): 7 s on 16 vCPUs (AMD EPYC).", "r²SCAN+U+rVV10 single point (10 atoms, 50 k-points, light settings): 46 s on 4 vCPUs (Intel Xeon).", "r²SCAN+U+rVV10 single point with band energies, 2 runs (10 atoms, 196 k-points, spin-polarised): 19 s (bands at 14 k-points) and 21 s (bands at 43 k-points) on 16 vCPUs (Intel Xeon).", "r²SCAN+U+rVV10 single point with band energies (10 atoms, 3×3×3 k-mesh, bands at 15 k-points, spin-polarised): 32 s on 4 vCPUs (Intel Xeon).", "r²SCAN+U+rVV10+SOC single point with band energies, 2 runs (10 atoms, 3×3×3 k-mesh): 18 s (with a search for the band edges over many further k-points) and 22 s (bands at 15 k-points) on 16 vCPUs (Intel Xeon).", "Together these used 54 vCPU-minutes."]}}